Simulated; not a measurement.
{"formula": "Zr3BrCl7", "space_group": "P3m1", "property": "magnetic ground state among collinear orders", "method": {"name": "r²SCAN+rVV10", "program": "dft", "known_error": "On insulators without a U in our tests, it told rightly whether a magnet has a net moment or is an antiferromagnet in 124 of 135, missed measured ordered moments by 0.4 μB on average, and gave an order to 9 of 22 that really have none. Its competing phases and elements may have used any of our builds. Put on one zero, their energies agreed within 0.13 meV per atom in nine of ten, but about one magnetic run in fifty ended in another state."}, "notes": ["The moments are spins alone, and a site's is that within a sphere whose radius is about 0.4 of its atom's shortest bond.", "Without a U, the gap in r²SCAN+rVV10 of a compound with moments on an open d shell can be several times too narrow."], "caution": "Some of these results are doubtful; see the notes after them.", "values": {"magnetic_order": "antiferromagnetic", "kind_of_order_is_decided_in_this_method": true, "net_moment_μB_per_formula_unit": 0.0, "site_moments_μB": {"Zr": [0.33, -0.33]}, "list_of_orders": [{"order": "the ground state's order (spins opposed in 2/3 of the Zr–Zr pairs at 3.97 Å and all at 6.40 Å)", "energy_meV_per_magnetic_atom": -1.2}, {"order": "spins opposed in 2/3 of the Zr–Zr pairs at 3.97 Å and none at 6.40 Å", "energy_meV_per_magnetic_atom": -1.1}, {"order": "spins opposed in none of the Zr–Zr pairs at 3.97 Å and all at 6.40 Å", "energy_meV_per_magnetic_atom": -0.2}, {"order": "parallel spins", "energy_meV_per_magnetic_atom": 0}]}, "structure": {"cell": {"a": 7.072, "c": 6.403}, "sites": [["Zr", "3d", 0.1464, 0.8536, 0], ["Br", "1a", 0, 0, 0.3191], ["Cl", "1b", "1/3", "2/3", 0.7734], ["Cl", "3d", 0.5003, 0.4997, 0.217], ["Cl", "3d", 0.8298, 0.1702, 0.7526]], "relaxed_in": "r²SCAN+rVV10", "starting_structure": "a calculated one from the Alexandria database"}, "ground_state": {"method": "r²SCAN+rVV10", "program": "dft", "energy_above_hull_meV_per_atom": 0}, "notes_on_the_results": {"notes": ["By their coarse meshes of k-points, the list's energies can be several meV off.", "Spins are parallel out to 3.11 Å, and opposed in 2/3 of the Zr–Zr pairs at 3.97 Å. The spins form (101) layers 1.9 to 2.5 Å apart, two up and two down.", "This is the lowest state found from 15 collinear starts. The list's distances and energies, per Zr, are from rougher runs with fewer k-points, on the structure relaxed from parallel spins. With the two compared states relaxed and with the full k-points, this state lies 1.3 meV per Zr below parallel spins. The list leaves out the state without moments, which lies at +184."]}}